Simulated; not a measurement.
{"series": "HF splitting across the bonds of amorphous CaMgSi₂O₆", "what_changes": "the bond", "about": "These values are gathered from the members' own records, and the series may have further members that aren't given here. A pair of members is compared in the methods that have both. The methods disagree on it if two put it in opposite orders, each by more than any stated margin, and it's otherwise too close to tell if one is within that margin. Signs are counted likewise. A percentage is null where the mean size is within the margin. Agreement between methods doesn't show that they're right.", "quantities": [{"quantity": "the lowest energy of reaction, in eV", "methods_and_checks": ["Plane-wave PAW DFT in VASP 6.6.1, at Γ, in periodic amorphous cells with no surface, which a learned potential quenched or annealed and DFT relaxed. The learned potential PET-MAD searched the bonds, and r²SCAN+rVV10 repeated a few. The other methods are single points at its structures. A molecule H–Y splits across a bond M–X, to give M–Y and X–H. It reacts, with no second one to help it, and energies have no zero-point term. A top is a path's highest saddle, and its barrier counts from the lowest minimum found before it, inside the film. A lowest value is among the few bonds that DFT repeated, and a typical one is a mean over about three near the potential's median. Energies over the free gas include the strain of making room in a cell of fixed volume, which a surface would spare, and which can outweigh the bonds' own energies in a dense film or for a large molecule. At a metal, Y usually ends among several cations, of which M is only one and needn't be the nearest, so a film's different bonds can give much the same products. In a silicate X may have no second Si, so that the reaction there cuts no bridge between two Si. These reactions missed our thin check against measurements: the lowest energies of reaction were about 1.1 eV (530%) too low, the measured ones lay between our lowest and typical ones, and one of three orders was wrong. In small molecules all four functionals put such tops about 0.2 eV (15%) under CCSD(T)'s, so their agreement doesn't bound the error. A typical value is also unsure by about 0.2 eV (11 to 27%), from the choice of bonds. In films with a metal, a harder search moved values by up to 0.4 eV (about half their size), and a large molecule's typical ones by far more."], "members": [{"member": "Ca–O", "r²SCAN+rVV10": -1.9, "r²SCAN": -1.71, "rev-vdW-DF2": -1.57, "PBE0-D3(BJ)": -1.65}, {"member": "Mg–O", "note": "M and X stay bonded.", "r²SCAN+rVV10": -1.9, "r²SCAN": -1.71, "rev-vdW-DF2": -1.57, "PBE0-D3(BJ)": -1.64}, {"member": "Si–O", "r²SCAN+rVV10": -1.44, "r²SCAN": -1.26, "rev-vdW-DF2": -1.16, "PBE0-D3(BJ)": -1.27}], "agreement": {"margin": 0.1, "all methods": {"on_each_member's_sign": {"agree": 3, "disagree": 0}, "on_each_pair's_order": {"agree": 2, "disagree": 0, "too_close_to_tell": 1}}, "r²SCAN against r²SCAN+rVV10": {"on_each_member's_sign": {"agree": 3, "disagree": 0}, "on_each_pair's_order": {"agree": 2, "disagree": 0, "too_close_to_tell": 1}, "mean_difference": 0.187, "mean_absolute_difference_as_percent_of_the_mean_size": 10.7, "mean_absolute_difference_in_changes_between_members_as_percent_of_their_mean_size": 2.2}, "rev-vdW-DF2 against r²SCAN+rVV10": {"on_each_member's_sign": {"agree": 3, "disagree": 0}, "on_each_pair's_order": {"agree": 2, "disagree": 0, "too_close_to_tell": 1}, "mean_difference": 0.313, "mean_absolute_difference_as_percent_of_the_mean_size": 17.9, "mean_absolute_difference_in_changes_between_members_as_percent_of_their_mean_size": 10.9}, "PBE0-D3(BJ) against r²SCAN+rVV10": {"on_each_member's_sign": {"agree": 3, "disagree": 0}, "on_each_pair's_order": {"agree": 2, "disagree": 0, "too_close_to_tell": 1}, "mean_difference": 0.227, "mean_absolute_difference_as_percent_of_the_mean_size": 13.0, "mean_absolute_difference_in_changes_between_members_as_percent_of_their_mean_size": 19.6}}}, {"quantity": "a typical top over the free gas, in eV", "methods_and_checks": ["Plane-wave PAW DFT in VASP 6.6.1, at Γ, in periodic amorphous cells with no surface, which a learned potential quenched or annealed and DFT relaxed. The learned potential PET-MAD searched the bonds, and r²SCAN+rVV10 repeated a few. The other methods are single points at its structures. A molecule H–Y splits across a bond M–X, to give M–Y and X–H. It reacts, with no second one to help it, and energies have no zero-point term. A top is a path's highest saddle, and its barrier counts from the lowest minimum found before it, inside the film. A lowest value is among the few bonds that DFT repeated, and a typical one is a mean over about three near the potential's median. Energies over the free gas include the strain of making room in a cell of fixed volume, which a surface would spare, and which can outweigh the bonds' own energies in a dense film or for a large molecule. At a metal, Y usually ends among several cations, of which M is only one and needn't be the nearest, so a film's different bonds can give much the same products. In a silicate X may have no second Si, so that the reaction there cuts no bridge between two Si. These reactions missed our thin check against measurements: the lowest energies of reaction were about 1.1 eV (530%) too low, the measured ones lay between our lowest and typical ones, and one of three orders was wrong. In small molecules all four functionals put such tops about 0.2 eV (15%) under CCSD(T)'s, so their agreement doesn't bound the error. A typical value is also unsure by about 0.2 eV (11 to 27%), from the choice of bonds. In films with a metal, a harder search moved values by up to 0.4 eV (about half their size), and a large molecule's typical ones by far more."], "members": [{"member": "Ca–O", "note": "It's over 2 bonds. The potential found a path of this reaction's own at only 13 of 24 random bonds. Of the 3 typical bonds studied, the molecule falls apart with no barrier once it's put there at 1. M and X stay bonded at 1 of them.", "r²SCAN+rVV10": 0.08, "r²SCAN": 0.27, "rev-vdW-DF2": 0.27, "PBE0-D3(BJ)": 0.28}, {"member": "Mg–O", "note": "Of the 3 typical bonds studied, the molecule falls apart with no barrier once it's put there at 2 and falls apart from a start with the bond already open at 1."}, {"member": "Si–O", "note": "It's over 2 bonds. The potential found a path of this reaction's own at only 14 of 24 random bonds. Of the 3 typical bonds studied, the molecule splits at another bond first at 1.", "r²SCAN+rVV10": 0.72, "r²SCAN": 0.89, "rev-vdW-DF2": 0.85, "PBE0-D3(BJ)": 0.86}], "agreement": {"margin": 0.1, "all methods": {"on_each_member's_sign": {"agree": 1, "disagree": 0, "too_close_to_tell": 1}, "on_each_pair's_order": {"agree": 1, "disagree": 0}}, "r²SCAN against r²SCAN+rVV10": {"on_each_member's_sign": {"agree": 1, "disagree": 0, "too_close_to_tell": 1}, "on_each_pair's_order": {"agree": 1, "disagree": 0}, "mean_difference": 0.18, "mean_absolute_difference_as_percent_of_the_mean_size": 45.0, "mean_absolute_difference_in_changes_between_members_as_percent_of_their_mean_size": 3.1}, "rev-vdW-DF2 against r²SCAN+rVV10": {"on_each_member's_sign": {"agree": 1, "disagree": 0, "too_close_to_tell": 1}, "on_each_pair's_order": {"agree": 1, "disagree": 0}, "mean_difference": 0.16, "mean_absolute_difference_as_percent_of_the_mean_size": 40.0, "mean_absolute_difference_in_changes_between_members_as_percent_of_their_mean_size": 9.4}, "PBE0-D3(BJ) against r²SCAN+rVV10": {"on_each_member's_sign": {"agree": 1, "disagree": 0, "too_close_to_tell": 1}, "on_each_pair's_order": {"agree": 1, "disagree": 0}, "mean_difference": 0.17, "mean_absolute_difference_as_percent_of_the_mean_size": 42.5, "mean_absolute_difference_in_changes_between_members_as_percent_of_their_mean_size": 9.4}}}, {"quantity": "a typical energy of reaction, in eV", "methods_and_checks": ["Plane-wave PAW DFT in VASP 6.6.1, at Γ, in periodic amorphous cells with no surface, which a learned potential quenched or annealed and DFT relaxed. The learned potential PET-MAD searched the bonds, and r²SCAN+rVV10 repeated a few. The other methods are single points at its structures. A molecule H–Y splits across a bond M–X, to give M–Y and X–H. It reacts, with no second one to help it, and energies have no zero-point term. A top is a path's highest saddle, and its barrier counts from the lowest minimum found before it, inside the film. A lowest value is among the few bonds that DFT repeated, and a typical one is a mean over about three near the potential's median. Energies over the free gas include the strain of making room in a cell of fixed volume, which a surface would spare, and which can outweigh the bonds' own energies in a dense film or for a large molecule. At a metal, Y usually ends among several cations, of which M is only one and needn't be the nearest, so a film's different bonds can give much the same products. In a silicate X may have no second Si, so that the reaction there cuts no bridge between two Si. These reactions missed our thin check against measurements: the lowest energies of reaction were about 1.1 eV (530%) too low, the measured ones lay between our lowest and typical ones, and one of three orders was wrong. In small molecules all four functionals put such tops about 0.2 eV (15%) under CCSD(T)'s, so their agreement doesn't bound the error. A typical value is also unsure by about 0.2 eV (11 to 27%), from the choice of bonds. In films with a metal, a harder search moved values by up to 0.4 eV (about half their size), and a large molecule's typical ones by far more."], "members": [{"member": "Ca–O", "note": "It's over 3 bonds. The potential found a path of this reaction's own at only 13 of 24 random bonds. M and X stay bonded at 2 of them. A doubt at one of them: With the gas taken from the path's start, the film relaxes to a form 0.19 eV over its first, so energies over the bare film may be too high by as much.", "r²SCAN+rVV10": -0.21, "r²SCAN": -0.02, "rev-vdW-DF2": -0.03, "PBE0-D3(BJ)": 0.0}, {"member": "Mg–O", "note": "It's over 3 bonds. The potential found a path of this reaction's own at only 12 of 24 random bonds. M and X stay bonded at 2 of them.", "r²SCAN+rVV10": -0.59, "r²SCAN": -0.42, "rev-vdW-DF2": -0.32, "PBE0-D3(BJ)": -0.43}, {"member": "Si–O", "note": "It's over 3 bonds. The potential found a path of this reaction's own at only 14 of 24 random bonds.", "r²SCAN+rVV10": -0.15, "r²SCAN": 0.02, "rev-vdW-DF2": 0.08, "PBE0-D3(BJ)": -0.04}], "agreement": {"margin": 0.1, "all methods": {"on_each_member's_sign": {"agree": 1, "disagree": 0, "too_close_to_tell": 2}, "on_each_pair's_order": {"agree": 2, "disagree": 0, "too_close_to_tell": 1}}, "r²SCAN against r²SCAN+rVV10": {"on_each_member's_sign": {"agree": 1, "disagree": 0, "too_close_to_tell": 2}, "on_each_pair's_order": {"agree": 2, "disagree": 0, "too_close_to_tell": 1}, "mean_difference": 0.177, "mean_absolute_difference_as_percent_of_the_mean_size": 55.8, "mean_absolute_difference_in_changes_between_members_as_percent_of_their_mean_size": 4.5}, "rev-vdW-DF2 against r²SCAN+rVV10": {"on_each_member's_sign": {"agree": 1, "disagree": 0, "too_close_to_tell": 2}, "on_each_pair's_order": {"agree": 2, "disagree": 0, "too_close_to_tell": 1}, "mean_difference": 0.227, "mean_absolute_difference_as_percent_of_the_mean_size": 71.6, "mean_absolute_difference_in_changes_between_members_as_percent_of_their_mean_size": 20.5}, "PBE0-D3(BJ) against r²SCAN+rVV10": {"on_each_member's_sign": {"agree": 1, "disagree": 0, "too_close_to_tell": 2}, "on_each_pair's_order": {"agree": 2, "disagree": 0, "too_close_to_tell": 1}, "mean_difference": 0.16, "mean_absolute_difference_as_percent_of_the_mean_size": 50.5, "mean_absolute_difference_in_changes_between_members_as_percent_of_their_mean_size": 22.7}}}]}